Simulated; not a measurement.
{"formula": "CuSe", "space_group": "P6_3/mmc", "property": "the band gap in LAK, TASK, mTASK or HLE17, semilocal stand-ins for a hybrid", "method": {"name": "a meta-GGA made for gaps, starting from the crystal as relaxed in r²SCAN", "program": "VASP 6.6.1", "settings": {"functional": "LAK"}, "run_in": "LAK", "in_general": "Each meta-GGA is self-consistent on the ground state's structure and magnetic order, without spin–orbit coupling. Against measured gaps, our mean signed errors for s–p semiconductors and for insulators over 4.5 eV were: TASK +0.1 and −0.5 eV, mTASK +0.4 and +0.5, LAK −0.2 and −2.4, HLE17 −0.3 and −1.7, and r²SCAN −0.6 and −2.5. All were low for oxides with empty d shells, and TASK averaged −0.7 in oxides and fluorides. VASP gives the levels, and our own scripts find the band edges. Any check in GPAW calls Libxc through a wrapper of our own for LAK and HLE17, and makes some of its PAW files afresh."}, "values": {"band_gap_in_LAK_in_eV": 0, "excess_of_the_least_direct_gap_over_the_band_gap_in_LAK_in_eV": null}, "structure": {"cell": {"a": 3.985, "c": 17.352}, "sites": [["Cu", "2c", "1/3", "2/3", 0.25], ["Cu", "4f", "1/3", "2/3", 0.6078], ["Se", "2d", "1/3", "2/3", 0.75], ["Se", "4e", 0, 0, 0.0693]], "relaxed_in": "r²SCAN", "starting_structure": "a calculated one from the Materials Project"}, "notes_on_the_results": {"notes": ["Band gap in LAK, by VASP, on the structure that r²SCAN gave: none, so it is a metal. It was run without spin, as the ground state has no moments, so a gap that needs moments, as a Mott insulator's does, would be missed.", "Band gap in r²SCAN itself, by our DFT code in the ground state: none, so it is a metal."]}, "run_times": {"this_calculation": ["VASP, LAK ground state and band-edge search (12 atoms, 128 k-points): 10 min on 16 vCPUs (AMD EPYC)."]}}